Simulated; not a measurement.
{"formula": "Sn", "space_group": "Fd-3m", "property": "the optical frequencies, with the atoms that move in each", "method": {"name": "lattice dynamics at Γ, starting from the crystal as relaxed in r²SCAN+rVV10", "program": "our DFT code", "run_in": "r²SCAN+rVV10", "as_run": ["Our DFT code calculated the vibrations at Γ from displacements in r²SCAN+rVV10, for the relaxed crystal."], "in_general": "The harmonic frequencies at the zone centre of the primitive cell are calculated in the ground state's own method and magnetic order, for a metal or an insulator. They leave out the longitudinal shift, anharmonicity and the rest of the zone, so they can't show that a crystal is stable. Against 15 or more crystals' measurements, r²SCAN's and HSE06's highest frequency was typically 2 or 3% off, more if soft. Our DFT code gives the force constants, or VASP the forces on displaced atoms, from which our own scripts take them. The scripts impose the crystal's symmetry and the acoustic sum rule, and find the modes."}, "notes": ["Our DFT code calculated the vibrations at Γ from displacements in r²SCAN+rVV10, for the relaxed crystal."], "structure": {"origin_choice": 2, "cell": {"a": 6.533}, "sites": [["Sn", "8a", 0.125, 0.125, 0.125]], "relaxed_in": "r²SCAN+rVV10", "starting_structure": "a measured one from the Crystallography Open Database"}, "values": {"lowest_optical_vibration_at_Γ_in_cm⁻¹": 192, "highest_vibration_at_Γ_without_the_longitudinal_shift_in_cm⁻¹": 192}, "notes_on_the_results": {"notes": ["Optical vibrations at Γ in cm⁻¹: 192 (×3).", "The root mean square of all the frequencies at Γ, with the three acoustic ones as zero, is 135 cm⁻¹."]}, "run_times": {"this_calculation": ["Our DFT code, r²SCAN+rVV10 finite-difference Γ-point phonons with their ground state (2 atoms, 14×14×14 k-mesh): 10 s on 16 vCPUs (Intel Xeon)."]}}